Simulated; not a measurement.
{"formula": "HfSe2", "space_group": "P-3m1", "property": "point defect", "of": {"defect": "As on Se's site"}, "method": {"name": "HSE06 supercell at one k-point, with the atoms relaxed from where r²SCAN+rVV10 left them after a search in PBEsol, and corrected for its size, with r²SCAN+rVV10's changes of energy in a larger supercell of 108 atoms", "program": "VASP 6.6.1, with our DFT code for the band gap and the permittivities, and pydefect 0.10.1 for the correction", "known_error": "Only two deep acceptors' levels were checked, which were 0.06 and 0.13 eV deeper than measured; those tests had no larger supercell and no relaxation in the hybrid."}, "notes": ["Charges from +1 to −1 were calculated, in a supercell of 54 atoms whose images lie 11.3 Å apart. There, at one mean-value k-point, away from Γ, VASP relaxed eleven defect structures with PBEsol, and then, with r²SCAN+rVV10, the best at each charge that the defect held. A relaxation stops, often at its first step in the second functional, once it is predicted to gain under 4 meV more in the first or 8 meV in the second, and that gain is counted. One that runs out of steps may have up to 50 meV left. The size correction (after Kumagai and Oba) uses a static permittivity of 6 to 44 by axis.", "Only the nearest neighbours are listed, so longer bonds may be left out.", "The remaining notes are on the crystal's structure and ground state.", "With spin–orbit coupling a gap in r²SCAN+rVV10 is usually too narrow, so it needn't be nearer the real one than the gap without."], "caution": "Some of these results are doubtful; see the notes after them.", "values": {"host_band_gap_eV": 1.17}, "structure": {"cell": {"a": 3.752, "c": 6.207}, "sites": [["Hf", "1a", 0, 0, 0], ["Se", "2d", "1/3", "2/3", 0.2511]], "relaxed_in": "r²SCAN+rVV10", "starting_structure": "a calculated one from the Materials Project"}, "ground_state": {"method": "r²SCAN+rVV10", "program": "our DFT code", "energy_above_hull_meV_per_atom": 0, "magnetic_order": "none"}, "notes_on_the_results": {"notes": ["VASP then relaxed the perfect cell and four of the defect's structures in HSE06, on the same lattice but without dispersion forces. The perfect cell's atoms moved by up to 0.01 Å, which gained 0.02 eV, and the defect's structures were given the same moves beforehand. The valence-band top is the perfect cell's highest level, moved by r²SCAN's step from its k-point to the true top. The gap of 1.17 eV is HSE06's by our DFT code on r²SCAN's structure, plus the 0.01 eV by which relaxing widened it at the cell's k-point. These values leave out spin–orbit coupling, which narrows the ground state's gap by 0.18 eV.", "A carrier that is widely spread in r²SCAN isn't shown to be localised in the hybrid. In so small a cell its exchange with itself and the size correction then make its level too deep, so that isn't settled. In our tests such acceptors came out 0.15 to 0.35 eV deeper than measured.", "With r²SCAN+rVV10, VASP also relaxed the states that are stable or nearly so in a larger supercell, of 108 atoms whose images lie 14.4 Å apart, and corrected them likewise. That changed their energies by −0.20 eV at +1, −0.08 eV at 0 and −0.07 eV at −1. HSE06 wasn't run in that cell, and its energies at those charges are given the same changes.", "As the Fermi level rises through the gap, the defect's charge goes from +1 to 0, then −1. (+1/0) isn't settled, and came out 0.11 eV above the valence-band top and 1.06 eV below the conduction-band bottom. (0/−1) isn't settled, and came out 0.25 eV above the valence-band top and 0.92 eV below the conduction-band bottom.", "Counting from the valence-band top, the study from r²SCAN+rVV10's energies, in HSE06's gap of 1.16 eV on r²SCAN's structure, has (0/−1) not settled.", "At a charge of −1, it has 3 Hf at 2.60 Å, where Se had 3 Hf at 2.66 Å. At a charge of 0, with one unpaired electron and 40% of the atoms' spin on one As, it has 3 Hf at 2.65 Å, where Se had 3 Hf at 2.66 Å. At a charge of +1, it has 3 Hf at 2.60 to 2.83 Å and 1 Se at 2.68 Å, where Se had 3 Hf at 2.66 Å, and lies 0.5 Å off the site.", "The defect's own relaxation in HSE06 gained 0.02 eV at +1, 0.08 eV at 0 and 0.00 eV at −1. At a charge of 0 the hybrid started from a structure that may spread the hole too far in so polar a crystal, so its level may be deeper.", "The following capture's numbers are only for information, and aren't settled, since its level isn't. At a charge of 0 the defect can capture an electron from the conduction-band bottom, which frees 0.92 eV. The atoms then move, by 2.9 amu^½ Å in mass-weighted distance, and give 0.36 eV to phonons, so the emission peaks at 0.56 eV. Of that relaxation, 0.15 eV is the correction for the cell's size, mostly for the ions' polarisation beyond it. The motion and its forces are only those within the cell. By the forces that set off that motion, the phonons' mean energy is 19 meV, and so the Huang–Rhys factor is 19. That makes the band 0.19 eV wide at half its height in the cold, and 0.33 eV at 300 K. The two states' parabolas cross 0.22 eV up, which is the classical barrier to capture without light. Any error in HSE06's gap passes into these energies.", "The remaining notes are on the crystal's structure and ground state.", "At its size, the gap in r²SCAN+rVV10 is typically 20 to 40% too narrow, by our tests, and can be under half the real one."]}, "run_times": {"this_property": ["Our DFT code, r²SCAN single point, 2 runs (3 atoms): 5 s (144 k-points) and 8 s (600 k-points) on 4 vCPUs (AMD EPYC).", "Our DFT code, r²SCAN single point with band energies, 4 runs (3 atoms): from 5 s (320 k-points, bands at 15 k-points) to 7 s (320 k-points, bands at 207 k-points) on 4 vCPUs (AMD EPYC), summing to 23 s.", "Our DFT code, HSE06 single point with band energies (3 atoms, 243 k-points, bands at 4 k-points): 40 s on 16 vCPUs (AMD EPYC).", "Our DFT code, r²SCAN DFPT Γ-point phonons, permittivity and Born charges with their ground state (3 atoms, 243 k-points, 1,125-point k-mesh for the density and further k-points of its own for the field's response): 58 s on 4 vCPUs (AMD EPYC).", "pydefect, finite-size charge corrections, 23 runs: 2 to 3 s each on 4 vCPUs, summing to 54 s.", "Its runs, timed or not, include those on the perfect crystal, and the semilocal search for the defect's structures."]}}